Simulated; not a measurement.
{"formula": "ScAuGe", "space_group": "P6_3mc", "property": "Bader charges", "method": {"name": "r²SCAN, with Bader's analysis of the density", "program": "our DFT code", "known_error": "In our tests on over 100 crystals, our DFT code's and VASP's mean charges of an element differed by 0.01 e in the median, and by about 0.3 e at most, in perchlorates, where our DFT code's match a calculation with all the electrons."}, "notes": ["A Bader charge is not an oxidation state: in a salt it's usually smaller, and in an alloy it also counts how the atoms share the space.", "Our own script averages the atoms' charges, and gives any maximum of the density on a bond between two like atoms of a non-metal or metalloid to those atoms.", "Electrons between the atoms, as in an electride, count as an atom's unless the density has a maximum there.", "The values leave out spin–orbit coupling."], "structure": {"cell": {"a": 4.324, "c": 6.913}, "sites": [["Sc", "2a", 0, 0, 0], ["Au", "2b", "1/3", "2/3", 0.195], ["Ge", "2b", "1/3", "2/3", 0.7979]], "relaxed_in": "r²SCAN", "starting_structure": "a measured one from the Crystallography Open Database"}, "values": {"mean_charges_e": {"Sc": 1.63, "Au": -1.26, "Ge": -0.37}, "mean_basin_volumes_Å3": {"Sc": 11.3, "Au": 25.1, "Ge": 19.5}}, "ground_state": {"method": "r²SCAN", "program": "our DFT code", "energy_above_hull_meV_per_atom": 0, "magnetic_order": "none"}, "run_times": {"this_property": ["Our DFT code, r²SCAN single point with Bader charges (6 atoms, 1,008 k-points): 11 s on 4 vCPUs (AMD EPYC)."]}}